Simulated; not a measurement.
{"formula": "SbTeI", "space_group": "C2/m", "property": "relaxed structure and ground state", "method": {"name": "revPBE+D3", "program": "dft", "in_general": "The crystal is relaxed with density functional theory in a plane-wave PAW code, using revPBE+D3, with spin. That is revPBE, a GGA functional, with the D3(BJ) correction for dispersion forces. DFT starts from a learned potential's guess (PET-MAD or PET-OMat) where that lies near the starting structure, and from the starting structure too where the guess goes far. A few collinear magnetic orders are tried wherever a moment survives, and the relaxation keeps the starting symmetry unless such an order lowers it. All this is at 0 K, for perfectly ordered crystals, without zero-point energy, spin–orbit coupling or a Hubbard U.", "caveats": ["Spin–orbit coupling, which is left out, may narrow this gap. In our tests on 207 iodides, pooled over methods from PBE and r²SCAN to hybrids and G₀W₀, it took 0.2 eV off the gap in the median, and up to 0.5.", "It is sometimes given in P-1, a subgroup of this structure's C2/m."]}, "structure": {"cell": {"a": 13.432, "b": 4.176, "c": 9.021, "beta": 128.15}, "sites": [["Sb", "4i", 0.1338, 0, 0.2477], ["Te", "4i", 0.1693, 0, 0.5945], ["I", "4i", 0.4151, 0, 0.1345]], "relaxed_in": "revPBE+D3", "starting_structure": "a measured one from the Crystallography Open Database", "before_relaxation": {"space_group": "C2/m", "cell": {"a": 13.676, "b": 4.228, "c": 9.194, "beta": 128.59}, "sites": [["Sb", "4i", 0.1342, 0, 0.2534], ["Te", "4i", 0.174, 0, 0.5944], ["I", "4i", 0.4184, 0, 0.1365]]}}, "values": {"volume_Å3_per_atom": 33.16, "density_g_per_cm3": 6.28, "formation_energy_eV_per_atom": -0.218, "band_gap_eV": 0.67, "least_direct_gap_eV": 0.95, "magnetic_order": "none"}, "measured": ["Measured at an unlisted temperature: a = 13.676 Å, b = 4.228 Å, c = 9.194 Å and β = 128.59° (Ibanez et al., Journal of Solid State Chemistry, 1983; COD 1008205). The relaxed volume is 4.2% smaller. In the measured cell, the relaxed fractional coordinates put every atom within 0.07 Å of its measured place."], "notes_on_the_results": {"notes": ["Relaxed SbTeI: space group C2/m, 6 atoms in the primitive cell, 33.16 Å³ per atom, 6.28 g/cm³", "Neighbours: Sb has 3 Te (1 at 2.86 and 2 at 2.95 Å), 4 I (2 at 3.21 and 2 at 3.73 Å) and 1 Sb at 3.61 Å. Te has 3 Sb (1 at 2.86 and 2 at 2.95 Å). I has 4 Sb (2 at 3.21 and 2 at 3.73 Å, the nearest two 81° apart).", "The strongest bonds, judged by their lengths, form chains, and the shortest contact between those is Sb–Sb at 3.61 Å.", "Formation energy: −0.218 eV per atom, from rhombohedral Sb (space group R-3m), trigonal Te (space group P3_121) and solid I₂ (space group Cmce).", "Magnetism: no moments survive from a start with parallel spins.", "Band gap (revPBE+D3): 0.67 eV, indirect, from a point near k = (0, 0.11, 0) to a point near k = (0.35, 0, −0.64). The least direct gap is 0.95 eV, at a point near k = (0.39, 0, −0.66). Spin–orbit coupling, which is left out, may narrow this gap. In our tests on 207 iodides, pooled over methods from PBE and r²SCAN to hybrids and G₀W₀, it took 0.2 eV off the gap in the median, and up to 0.5. Here k is in the reciprocal axes of the conventional cell."]}, "run_times": {"this_calculation": ["revPBE+D3 single point (6 atoms, 48 k-points, spin-polarised): 9 s on 4 vCPUs (AMD EPYC).", "revPBE+D3 relaxation, 3 runs (6 atoms): from 15 s (108 k-points, 4 steps) to 43 s (81 k-points, 13 steps) on 4 vCPUs (AMD EPYC), summing to 87 s.", "revPBE+D3 single point with band energies, 5 runs (6 atoms, 135 k-points): from 6 s (bands at 15 k-points) to 16 s (bands at 184 k-points) on 4 vCPUs, summing to 55 s.", "s-dftd3, D3 dispersion energies at several volumes (6 atoms): 1 s on 4 vCPUs (AMD EPYC).", "Together these used 10 vCPU-minutes."]}}